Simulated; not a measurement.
{"property": "formation energy and charge levels of a defect in a 2D semiconductor or insulator", "host": "monolayer MoSi₂N₄ (MoSi₂N₄ type (α₁))", "formula": "MoSi2N4", "defect": "Te on an outer site of N", "symbol": "Te_N", "series": ["Atoms on an outer site of N, in monolayer MoSi₂N₄, with what is put in changing", "Monolayers with Te on the site of an anion, with the host changing"], "method": "Plane-wave PAW DFT in our DFT code, on a free-standing monolayer that repeats only in its plane, with no symmetry and no vibrations. r²SCAN+rVV10 made 57 rough relaxations in a cell of 112 sites at one k-point, from different sites, remade bonds, random moves and net spins, and from the lowest neutral shapes among 120 relaxations in a learned potential. The search had no starts from the learned potential PET-MAD. In 3,051 other cases its starts gave a neutral form over 0.1 eV (4% of a typical gap) below the other first starts' in 1.0%, and such a form of another defect in 2.4%. That test covered only neutral states. r²SCAN+rVV10 relaxed the lowest few at each charge in the main cell of 252 sites at Γ, and HSE06, which has no dispersion here, relaxed the lowest few of those, and each charge's shape at the next. r²SCAN+rVV10 also tried HSE06's lowest. rev-vdW-DF2 relaxed only r²SCAN+rVV10's lowest, or failing that HSE06's. Each of these three functionals has its own lattice, which is held. Forces were brought under 0.025 eV/Å. The charges from −2 to +2 were tried. The screened hybrid is a single point on HSE06's structure. It is r²SCAN with a share of exact exchange that follows the sheet's calculated screening, from 10% at short range to 100% at long range. Spin–orbit coupling is only in the values that name it, which are single points with any moment along the normal. Each listed charge's lowest state in the main cell was tested by our DFT code's search for lower electronic states. A charged cell is corrected to a lone defect by our own form of the dielectric-slab correction (after Komsa and others, Phys. Rev. X 4, 031044), with r²SCAN+rVV10's static polarisabilities and the far atoms' potentials.", "lab_check_and_known_error": "This kind missed its lab check for levels, sites and ionisation energies, and passed it for the type of doping. The levels were measured by tunnelling in Mo and W dichalcogenides on substrates, while these sheets are free, and are themselves uncertain by 0.1 to 0.35 eV. With spin–orbit shifts added, HSE06's one-electron levels missed 21 measured depths by 0.30 eV on average (14% of the gap, against a mark of 10%), mostly by being shallower, and ordered 87% of clearly different pairs rightly. Its charge transition levels missed 12 by 0.29 eV (15%), the screened hybrid's by 0.27 (14%), and both ordered only 55% rightly. HSE06 had the measured type of doping in 24 of 26 cases, and the site, shape or spin in 10 of 14, some of them measured on thicker crystals, and two hosts' ionisation energies missed by 3% on average. Before doubtful measurements were set aside those were 25 of 29, 10 of 15 and, for three hosts, 6%. No formation energy was checked against a measurement. In r²SCAN+rVV10, and mostly in Mo and W dichalcogenides, a cell about twice as large moved formation energies and levels by 0.02 eV on average (under 1% of the mean energy or gap), though a shallow carrier's can move by 0.2. In that functional VASP repeated 49 formation energies to 0.02 eV on average (0.7% of their mean size), and 99 levels to under 0.01 eV (0.3% of the gap). In 59 cases from across this kind, a search with three times the starts found an HSE06 state that was over 0.1 eV lower (4% of a typical gap) at 10 of 195 charges, by up to 0.85 eV, though at none in a Mo or W dichalcogenide.", "definitions": "A defect counts as named while its guests stay near their sites and no other atom leaves its own by most of a bond. Other defects of the same atoms, such as swaps, weren't searched in full. Charge transition levels are thermodynamic, between the lowest shapes and spins found at each charge, and include the weakly screened energy of charging a sheet in vacuum. Of the band gaps, only the screened hybrid's and G₀W₀'s have that energy too, so a level just beyond another method's edge (a negative depth) can be inside a free sheet's gap. The screened hybrid's depths can be a few tenths of an eV too large, as its gap is mostly wider than G₀W₀'s and lacks spin–orbit coupling. A substrate or a dielectric would narrow the gap, and make donors and acceptors shallower. A carrier spreads over the cell if its mean weight on the outer half of the atoms is over 60% of that on all. A charge that is only such a carrier isn't counted, and a method that doesn't hold a charge has no value for its levels. A defect that is positive at mid-gap acts as a donor, and one that is negative as an acceptor, while a neutral one may still be a deep trap. There two charges are given where a level lies within 0.1 eV, and a neutral defect's spread carrier counts as given up. The screening length is 2π times the in-plane polarisability. One-electron levels are Kohn–Sham eigenvalues above that method's valence band, aligned by the far atoms with no charge correction. They're among the ten bands on either side of the last filled one, less those that spread over the cell. Without spin or spin–orbit coupling each holds two electrons. HSE06's solid reservoirs have r²SCAN+rVV10's cells, which are scaled to its own minimum unless they hold layers, chains or molecules. In a limit that is rich in one of the host's elements, the monolayer sets the other's, and no further compound is considered. A method in which the monolayer is unstable against its elements has no such limits. Heights count from the bent sheet, and nearest atoms are in Å from the defect's middle, with z along the normal. Moments are Hirshfeld's. A small v is a vacancy.", "notes": ["At the charge +2, r²SCAN+rVV10 didn't hold a further hole at the defect.", "In r²SCAN+rVV10 the level to the charge -2 lies well inside the conduction band, and isn't listed."], "host_values": {"lattice_constants_Å": {"HSE06": [2.883], "r²SCAN+rVV10": [2.89], "rev-vdW-DF2": [2.903]}, "bonds_in_HSE06_Å": {"Si–N": [1.73, 1.74], "Mo–N": [2.07]}, "band_gap_eV": {"HSE06": 2.28, "screened hybrid": 2.85, "r²SCAN+rVV10": 1.9, "rev-vdW-DF2": 1.77, "r²SCAN+rVV10 with spin–orbit coupling": 1.9, "G₀W₀ from r²SCAN, on HSE06's structure": 2.65}, "valence_band_from_the_vacuum_eV": {"HSE06": -5.79, "screened hybrid": -6.03, "r²SCAN+rVV10": -5.47, "rev-vdW-DF2": -5.58, "r²SCAN+rVV10 with spin–orbit coupling": -5.47}, "static_screening_length_in_r²SCAN+rVV10_Å": 49.4, "formation_energy_eV_per_formula_unit": {"HSE06": -7.01, "r²SCAN+rVV10": -7.9, "rev-vdW-DF2": -7.17}}, "formation_energy_when_neutral_eV": {"from solid Te (P3_121) and N₂ gas": {"HSE06": 5.25, "r²SCAN+rVV10": 5.4, "rev-vdW-DF2": 5.04}}, "charge_with_the_Fermi_level_at_mid_gap": {"HSE06": "+1", "screened hybrid": "+1", "r²SCAN+rVV10": "+1", "rev-vdW-DF2": "+1"}, "charges_stable_within_the_gap": {"HSE06": [1, 0, -1], "screened hybrid": [1, 0, -1]}, "charge_transition_levels": [{"transition": "(+1/0)", "from_the_vacuum_eV": {"HSE06": -4.23, "screened hybrid": -4.26, "r²SCAN+rVV10": -4.3, "rev-vdW-DF2": -4.54, "r²SCAN+rVV10 with spin–orbit coupling": -4.31}, "above_the_valence_band_eV": {"HSE06": 1.56, "screened hybrid": 1.77, "r²SCAN+rVV10": 1.18, "rev-vdW-DF2": 1.04, "r²SCAN+rVV10 with spin–orbit coupling": 1.16}, "below_the_conduction_band_eV": {"HSE06": 0.72, "screened hybrid": 1.08, "r²SCAN+rVV10": 0.73, "rev-vdW-DF2": 0.72, "r²SCAN+rVV10 with spin–orbit coupling": 0.74}}, {"transition": "(0/-1)", "from_the_vacuum_eV": {"HSE06": -4.0, "screened hybrid": -3.95, "r²SCAN+rVV10": -3.99, "rev-vdW-DF2": -4.33, "r²SCAN+rVV10 with spin–orbit coupling": -4.0}, "above_the_valence_band_eV": {"HSE06": 1.79, "screened hybrid": 2.07, "r²SCAN+rVV10": 1.49, "rev-vdW-DF2": 1.25, "r²SCAN+rVV10 with spin–orbit coupling": 1.47}, "below_the_conduction_band_eV": {"HSE06": 0.49, "screened hybrid": 0.77, "r²SCAN+rVV10": 0.42, "rev-vdW-DF2": 0.51, "r²SCAN+rVV10 with spin–orbit coupling": 0.43}}], "agreement_of_the_methods": "HSE06, r²SCAN+rVV10 and rev-vdW-DF2 agree on the sign of the formation energy from the elements, and span 0.36 eV, or 7% of the largest. HSE06, screened hybrid, r²SCAN+rVV10 and rev-vdW-DF2 agree on its charge at mid-gap. From the vacuum, the 4 functionals' (+1/0) levels span 0.31 eV, or 14% of HSE06's gap. From the vacuum, the 4 functionals' (0/-1) levels span 0.38 eV, or 17% of HSE06's gap.", "states": [{"charge": 1, "method": "HSE06", "net_spin_μB": 0, "structure": "One Te lies 1.20 Å outwards from a site of N, with 3 Si at 2.50 Å.", "Bader_charges_e": ["Te -0.83"], "one_electron_levels_in_the_gap_eV": {"HSE06": [], "r²SCAN+rVV10 with spin–orbit coupling": []}, "charge_correction_eV": 1.22, "nearest_atoms": ["Te 0.00 0.00 4.69", "Si 1.60 0.93 3.00", "Si -1.60 0.93 3.00", "Si 0.00 -1.85 3.00", "N -1.41 0.82 1.30", "N 0.00 -1.63 1.30", "N 1.42 0.82 1.30", "N -1.49 -2.57 3.47", "N 2.97 -0.01 3.47", "N 1.48 2.58 3.47", "N -1.48 2.58 3.47", "N 1.49 -2.57 3.47", "N -2.97 -0.01 3.47"]}, {"charge": 0, "method": "HSE06", "net_spin_μB": 1, "structure": "One Te lies 1.54 Å outwards and 0.12 Å sideways from a site of N, with 3 Si at 2.55 and 2.65 (×2) Å.", "largest_moments_μB": ["Te 0.38", "Si 0.15", "Si 0.15"], "Bader_charges_e": ["Te -0.48"], "one_electron_levels_in_the_gap_eV": {"HSE06": ["0.83: up, filled, 34% on Te, 33% on Si, 21% on N, 12% on Mo", "2.15: down, empty, 31% on Te, 30% on Si, 21% on N, 18% on Mo"], "r²SCAN+rVV10 with spin–orbit coupling": ["0.72: filled", "1.65: empty"]}, "nearest_atoms": ["Te -0.05 0.03 5.02", "Si 0.11 -1.69 3.02", "Si 1.52 0.75 3.02", "Si -1.49 0.86 3.08", "N -1.34 0.77 1.34", "N 0.07 -1.69 1.27", "N 1.50 0.79 1.27", "N 1.50 2.47 3.45", "N -1.39 -2.54 3.45", "N 1.54 -2.57 3.48", "N 3.00 -0.05 3.48", "N -1.43 2.54 3.48", "N -2.91 -0.04 3.48"], "next_states_found": [{"higher_by_eV": {"HSE06": 0.28}, "net_spin_μB": 1, "structure": "One Te lies 1.18 Å outwards from a site of N, with 3 Si at 2.50 Å."}]}, {"charge": -1, "method": "HSE06", "net_spin_μB": 0, "structure": "One Te lies 1.82 Å outwards from a site of N, with 3 Si at 2.72 Å.", "Bader_charges_e": ["Te -0.61"], "one_electron_levels_in_the_gap_eV": {"HSE06": ["0.79: filled, 41% on Te, 28% on Si, 19% on N, 12% on Mo"], "r²SCAN+rVV10 with spin–orbit coupling": ["0.70 (×2): filled", "1.90 (×2): empty"]}, "charge_correction_eV": 1.2, "nearest_atoms": ["Te 0.00 0.00 5.30", "Si 1.35 0.78 3.07", "Si -1.35 0.78 3.07", "Si 0.00 -1.56 3.07", "N -1.43 0.83 1.28", "N 0.00 -1.65 1.28", "N 1.44 0.83 1.28", "N 2.90 -0.01 3.47", "N 1.45 2.51 3.47", "N -1.45 -2.50 3.46", "N -2.89 -0.01 3.47", "N -1.44 2.51 3.47", "N 1.46 -2.51 3.47"]}], "lowest_neutral_shapes_of_the_search": [{"method": "r²SCAN+rVV10, roughly, in the small cell", "above_the_lowest_eV": 0.0, "net_spin_μB": 1, "structure": "One Te lies 1.57 Å outwards and 0.09 Å sideways from a site of N, with 3 Si at 2.58 and 2.66 (×2) Å."}, {"method": "r²SCAN+rVV10, roughly, in the small cell", "above_the_lowest_eV": 1.88, "net_spin_μB": 1, "structure": "One Si lies 1.42 Å outwards and 0.54 Å sideways from a site of Si, with 2 N at 1.73 Å and 1 Te at 2.48 Å. From it, that site's other neighbours are 1 N at 3.25 Å. One Te lies 1.43 Å outwards and 0.22 Å sideways from a site of N, with 3 Si at 2.48 and 2.56 (×2) Å. Those two sites are 1.74 Å apart."}], "run_times": ["r²SCAN+rVV10 single point in our DFT code (112 atoms): 21 s on 4 vCPUs (AMD EPYC).", "r²SCAN+rVV10 rough relaxations of the search, up to eight in turn, in our DFT code, 13 runs (112 atoms): 84 to 7,545 s each on 4 vCPUs (AMD EPYC 9755).", "relaxations with a learned potential, and not DFT (112 atoms): 7 s on one shared H100.", "r²SCAN+rVV10 single point in our DFT code, 5 runs (252 atoms): 46 to 233 s each on 16 vCPUs (AMD EPYC, AMD EPYC 9755).", "r²SCAN+rVV10 relaxation in our DFT code, 6 runs (252 atoms): 158 to 1,208 s each on 16 vCPUs (AMD EPYC 9755).", "HSE06 single point in our DFT code (252 atoms): 15 s on one H200.", "HSE06 relaxation in our DFT code, 7 runs (252 atoms): 15 to 28 s each on one H100.", "HSE06 search for a lower electronic state in our DFT code, 3 runs (252 atoms): 49 to 85 s each on one H100.", "r²SCAN+rVV10 search for a lower electronic state in our DFT code, 3 runs (252 atoms): 577 to 1,140 s each on 16 vCPUs (AMD EPYC 9755).", "screened hybrid single point in our DFT code (252 atoms): 31 s on one H200.", "screened hybrid single point with a search for a lower electronic state in our DFT code, 3 runs (252 atoms): 56 to 120 s each on one H100.", "rev-vdW-DF2 single point in our DFT code (252 atoms): 52 s on 16 vCPUs (AMD EPYC).", "rev-vdW-DF2 relaxation with a search for a lower electronic state in our DFT code, 3 runs (252 atoms): 188 to 660 s each on 16 vCPUs (AMD EPYC 9755).", "r²SCAN+rVV10 spin–orbit single point in our DFT code (252 atoms): 25 s on one H200.", "r²SCAN+rVV10 spin–orbit single point with a search for a lower electronic state in our DFT code, 3 runs (252 atoms): 27 to 46 s each on one H100."]}